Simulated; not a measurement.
{"formula": "SnSbF5", "space_group": "Cc", "property": "elastic stiffness", "method": {"name": "r²SCAN, from the stresses under strains of about 1% with the atoms relaxed, at 0 K", "program": "dft", "known_error": "In our tests of r²SCAN on semiconductors and insulators without moments, the bulk modulus was typically 6% from the measured one (167 crystals), and the shear modulus 4%, mostly too high (57)."}, "notes": ["The constants are the independent ones, in Voigt's notation, with x along a and y in the plane of a and b.", "The first three moduli are a polycrystal's, as Hill's means of Reuss's and Voigt's bounds, and they give the sound speeds and the Debye temperature. The hydrostatic bulk modulus is a single crystal's, in the limit of zero pressure. The minimum conductivity is Cahill's estimate of what vibrations alone would carry in the same solid fully disordered, at high temperature, and isn't the crystal's.", "An elastically stable crystal can still have unstable vibrations.", "The values leave out spin–orbit coupling.", "The remaining notes are on the crystal's structure and ground state.", "The gap of a halide in r²SCAN is typically 25 to 35% too narrow, by our tests."], "caution": "Some of these results are doubtful; see the notes after them.", "values": {"bulk_modulus_GPa": 14.4, "shear_modulus_GPa": 9.8, "young_modulus_GPa": 23.9, "poisson_ratio": 0.22, "elastically_stable": true, "elastic_constants_GPa": {"C11": 38.6, "C12": 4.8, "C13": 12.2, "C22": 26.2, "C23": 8.1, "C33": 34.0, "C44": 14.1, "C55": 14.3, "C66": 5.4, "C15": 16.0, "C25": -1.5, "C35": 8.0, "C46": 2.0}, "density_g_per_cm3": 4.68, "hydrostatic_bulk_modulus_GPa": 12.1, "bulk_modulus_bounds_GPa": [12.1, 16.6], "shear_modulus_bounds_GPa": [7.9, 11.7], "universal_anisotropy_index": 2.8, "bulk_over_shear_modulus": 1.47, "young_moduli_along_x_y_z_GPa": [19.0, 21.9, 26.4], "linear_compressibilities_along_x_y_z_per_TPa": [38.1, 20.9, 23.3], "longitudinal_sound_speed_km_per_s": 2.42, "transverse_sound_speed_km_per_s": 1.44, "mean_sound_speed_km_per_s": 1.6, "debye_temperature_K": 185, "minimum_lattice_thermal_conductivity_W_per_m_K": 0.45}, "structure": {"cell": {"a": 7.699, "b": 6.917, "c": 9.104, "beta": 101.02}, "sites": [["Sn", "4a", 0, 0.0091, 0], ["Sb", "4a", -0.0103, 0.5242, 0.7882], ["F", "4a", 0.0809, 0.2272, 0.8633], ["F", "4a", -0.0393, 0.2125, 0.1642], ["F", "4a", 0.1152, 0.4486, 0.6352], ["F", "4a", 0.2395, 0.6439, 0.8765], ["F", "4a", 0.2755, 0.0657, 0.1148]], "relaxed_in": "r²SCAN", "starting_structure": "a calculated one from the Alexandria database"}, "ground_state": {"method": "r²SCAN", "program": "dft", "energy_above_hull_meV_per_atom": 33, "magnetic_order": "none"}, "notes_on_the_results": {"notes": ["The crystal is so anisotropic that its polycrystal's moduli are only a rough guide.", "The remaining notes are on the crystal's structure and ground state.", "The crystal's relaxation moved far from the starting structure.", "The crystal lies 33 meV per atom above another structure of this formula, one built by analogy with a form of BaSbF₅, in space group Pbcm."]}, "run_times": {"this_property": ["r²SCAN relaxation in a fixed cell for the elastic constants, 9 runs (14 atoms, 96 k-points): from 8 s (1 step) to 41 s (8 steps) on 16 vCPUs (AMD EPYC), summing to 4.0 min."]}}